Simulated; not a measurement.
{"formula": "C28H29ClCuN3O4", "space_group": "P1", "property": "orbital make-up of the electronic states", "method": {"name": "r²SCAN+rVV10, with Löwdin's projections of the states", "program": "our DFT code", "known_error": "In our tests on 61 crystals, our DFT code and VASP agreed within 0.05 eV on a centre and 1 point on a share nine times in ten, but another choice of orbitals often changes a share by 10 to 60% of itself, and typically moves a centre by 0.1 eV, or by 0.3 for an early metal's d and 0.7 for a metal's p."}, "notes": ["Our DFT code projects the states on free atoms' orbitals, made orthogonal by Löwdin's method, and our own script averages over energy, so counts and shares are approximate.", "A shell's centre is the mean energy of the middle 80% of its filled states, over all its element's atoms, and its marks are the means around their 10% and 90% points. Its count includes its share of the bonds, so a formally empty shell has one too.", "Energies are from the valence-band top, and states are counted down to −12 eV. A shell may have gaps between its marks, so its centre is a mean and needn't be a level. Weight in a distant band can pull a mark far out, and the centre too.", "The shares of the highest filled and the lowest empty state are means over any states that are degenerate with them. Those within 0.3 eV can differ, since a flatter band nearby can outweigh that state.", "The rest of the states lies in shells that aren't named, such as most elements' outer s, or in no orbital, as between the atoms. Most metals' empty p shells aren't projected on, so their neighbours' counts and shares take in part of that weight.", "The remaining notes are on the crystal's structure and ground state.", "r²SCAN+rVV10 puts Cu's and Ag's filled d levels too high, so such a compound's gap is typically 0.6 to 1.1 eV too narrow, and can close."], "caution": "Some of these results are doubtful; see the notes after them.", "structure": {"cell": {"a": 7.536, "b": 8.794, "c": 9.365, "alpha": 81.78, "beta": 87.11, "gamma": 77.89}, "sites": [["N", "1a", -0.0009, -0.0009, 0.0004], ["N", "1a", 0.0286, 0.8546, 0.7475], ["N", "1a", 0.8328, 0.2264, 0.7932], ["H", "1a", 0.0099, 0.4153, 0.7989], ["H", "1a", 0.1179, 0.9685, 0.4882], ["H", "1a", 0.1022, 0.9145, 0.2087], ["H", "1a", 0.129, 0.5422, 0.5688], ["H", "1a", 0.1782, 0.7939, 0.0735], ["H", "1a", 0.1099, 0.7938, 0.4132], ["H", "1a", 0.2339, 0.2432, 0.8848], ["H", "1a", 0.2555, 0.268, 0.6127], ["H", "1a", 0.3062, 0.8107, 0.4962], ["H", "1a", 0.29, 0.1005, 0.105], ["H", "1a", 0.4017, 0.5271, 0.8738], ["H", "1a", 0.4359, 0.6569, 0.129], ["H", "1a", 0.4448, 0.0549, 0.4975], ["H", "1a", 0.4985, 0.4898, 0.6192], ["H", "1a", 0.5272, 0.0886, 0.2456], ["H", "1a", 0.5489, 0.775, 0.9106], ["H", "1a", 0.5844, 0.3607, 0.075], ["H", "1a", 0.6056, 0.813, 0.6475], ["H", "1a", 0.6782, 0.51, 0.2875], ["H", "1a", 0.6778, 0.3064, 0.4625], ["H", "1a", 0.7679, 0.939, 0.4099], ["H", "1a", 0.7495, 0.9658, 0.9388], ["H", "1a", 0.8584, 0.1557, 0.5373], ["H", "1a", 0.8214, 0.1274, 0.1467], ["H", "1a", 0.8466, 0.6476, 0.4301], ["H", "1a", 0.8476, 0.8238, 0.0808], ["H", "1a", 0.8943, 0.5809, 0.9939], ["H", "1a", 0.8926, 0.3481, 0.491], ["H", "1a", 1.0032, 0.2115, 0.0727], ["Cu", "1a", 0.068, 0.066, 0.7744], ["C", "1a", 0.0134, 0.5387, 0.7845], ["C", "1a", 0.0811, 0.608, 0.6575], ["C", "1a", 0.0874, 0.7671, 0.641], ["C", "1a", 0.147, 0.9156, 0.0954], ["C", "1a", 0.1579, 0.8408, 0.5023], ["C", "1a", 0.2918, 0.1427, 0.8301], ["C", "1a", 0.3211, 0.9828, 0.0732], ["C", "1a", 0.3118, 0.1581, 0.6785], ["C", "1a", 0.3734, 1.0006, 0.9147], ["C", "1a", 0.427, 0.0392, 0.6136], ["C", "1a", 0.4665, 0.8853, 0.1726], ["C", "1a", 0.484, 0.8835, 0.847], ["C", "1a", 0.5243, 0.4439, 0.8508], ["C", "1a", 0.5096, 0.7213, 0.1873], ["C", "1a", 0.5152, 0.9046, 0.6977], ["C", "1a", 0.5617, 0.9616, 0.2538], ["C", "1a", 0.5771, 0.4232, 0.7098], ["C", "1a", 0.6263, 0.352, 0.9635], ["C", "1a", 0.6465, 0.6368, 0.2786], ["C", "1a", 0.6971, 0.8771, 0.3466], ["C", "1a", 0.7313, 0.3111, 0.6836], ["C", "1a", 0.7403, 0.7142, 0.3592], ["C", "1a", 0.7811, 0.2454, 0.9306], ["C", "1a", 0.7923, 0.2791, 0.535], ["C", "1a", 0.878, 0.8937, 0.9795], ["C", "1a", 0.9021, 0.1467, 0.0473], ["C", "1a", 0.9482, 0.6302, 0.8925], ["C", "1a", 0.9564, 0.7873, 0.87], ["O", "1a", 0.1641, 0.2286, 0.3202], ["O", "1a", 0.1287, 0.5014, 0.3298], ["O", "1a", 0.2203, 0.3991, 0.1106], ["O", "1a", 0.4226, 0.3447, 0.306], ["Cl", "1a", 0.2335, 0.3685, 0.2669]], "relaxed_in": "r²SCAN+rVV10", "starting_structure": "a measured one from the Crystallography Open Database"}, "values": {"filled_shells": {"N 2p": {"electrons_per_atom": 3.5, "centre_eV": -5.59, "lower_mark_eV": -10.5, "upper_mark_eV": -1.9}, "H 1s": {"electrons_per_atom": 0.7, "centre_eV": -6.36, "lower_mark_eV": -10.3, "upper_mark_eV": -3.7}, "Cu 3d": {"electrons_per_atom": 9.7, "centre_eV": -1.05, "lower_mark_eV": -3.2, "upper_mark_eV": -0.1}, "C 2p": {"electrons_per_atom": 2.8, "centre_eV": -5.68, "lower_mark_eV": -9.8, "upper_mark_eV": -2.2}, "O 2p": {"electrons_per_atom": 4.7, "centre_eV": -4.31, "lower_mark_eV": -9.0, "upper_mark_eV": -2.0}, "Cl 3p": {"electrons_per_atom": 1.4, "centre_eV": -8.87, "lower_mark_eV": -9.0, "upper_mark_eV": -7.2}}, "shares_within_0.3_eV_of_the_valence_band_top_percent": {"Cu 3d": 61, "N 2p": 20, "C 2p": 9, "H 1s": 3, "the rest": 6}, "shares_within_0.3_eV_of_the_conduction_band_bottom_percent": {"C 2p": 67, "N 2p": 22, "H 1s": 3, "Cu 3d": 2, "the rest": 6}, "shares_of_the_highest_filled_state_percent": {"Cu 3d": 61, "N 2p": 20, "C 2p": 9, "H 1s": 4, "the rest": 6}, "shares_of_the_lowest_empty_state_percent": {"C 2p": 66, "N 2p": 24, "H 1s": 3, "the rest": 6}}, "ground_state": {"method": "r²SCAN+rVV10", "program": "our DFT code", "energy_above_hull_meV_per_atom": 305, "magnetic_order": "none"}, "notes_on_the_results": {"notes": ["What a shell has below the lowest energy that is counted, as in the 2s bands of N, O and F, is left out, so its count can be short. That limit may run through a band here, so the marks and centres of N 2p and H 1s may depend on it.", "The remaining notes are on the crystal's structure and ground state.", "The crystal's relaxation moved far from the starting structure."]}, "run_times": {"this_property": ["Our DFT code, r²SCAN+rVV10 single point with density of states (66 atoms, 36 k-points, 336-point k-mesh for the density of states): 3.8 min on 16 vCPUs (AMD EPYC)."]}}